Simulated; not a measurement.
{"formula": "Co2Nb2O7", "space_group": "C2/m", "property": "Bader charges", "method": {"name": "r²SCAN+U (U = 2.3 eV on Co), with Bader's analysis of the density", "program": "our DFT code", "known_error": "In our tests on over 100 crystals, our DFT code's and VASP's mean charges of an element differed by 0.01 e in the median, and by about 0.3 e at most, in perchlorates, where our DFT code's match a calculation with all the electrons."}, "notes": ["Sites are numbered by element in the order of the structure's list, and are given only where an element's atoms differ by 0.05 e or more.", "A Bader charge is not an oxidation state: in a salt it's usually smaller, and in an alloy it also counts how the atoms share the space.", "Our own script averages the atoms' charges, and gives any maximum of the density on a bond between two like atoms of a non-metal or metalloid to those atoms.", "The remaining notes are on the crystal's structure and ground state.", "In our tests on oxides, the gap in r²SCAN with a U missed measured ones by 0.5 eV on average, and was about as often too wide as too narrow.", "r²SCAN+U can choose the wrong magnetic order, or give one to a crystal that really has none."], "structure": {"cell": {"a": 6.656, "b": 8.522, "c": 5.285, "beta": 101.14}, "sites": [["Co", "4g", 0, 0.3108, 0], ["Nb", "4i", 0.2558, 0, 0.3997], ["O", "2c", 0, 0, 0.5], ["O", "4i", 0.4404, 0, 0.7295], ["O", "8j", 0.227, 0.1825, 0.2118]], "relaxed_in": "r²SCAN+U (U = 2.3 eV on Co)", "starting_structure": "a guess, made by putting other elements into a known structure and scaling its cell"}, "values": {"mean_charges_e": {"Co": 1.46, "Nb": 2.79, "O": -1.21}, "charges_of_unlike_sites_e": {"O1": -1.18, "O2": -1.28, "O3": -1.19}, "mean_basin_volumes_Å3": {"Co": 10.4, "Nb": 10.3, "O": 15.1}}, "ground_state": {"method": "r²SCAN+U", "program": "our DFT code", "energy_above_hull_meV_per_atom": 84, "magnetic_order": "antiferromagnetic"}, "run_times": {"this_property": ["Our DFT code, r²SCAN+U single point with Bader charges (22 atoms, 144 k-points, spin-polarised): 31 s on 16 vCPUs (AMD EPYC)."]}}